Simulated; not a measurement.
{"formula": "Sr3W2O9", "space_group": "C2/c", "property": "point defect", "of": {"defect": "N on O's site", "site": ["O", "8f", 0.158, 0.0075, 0.4061]}, "method": {"name": "HSE06 supercell at one k-point, with the atoms held where r²SCAN left them after a search in PBEsol, and corrected for its size", "program": "VASP 6.6.1, with our DFT code for the band gap and the permittivities, and pydefect 0.10.1 for the correction", "known_error": "Only two deep acceptors' levels were checked, which were 0.06 and 0.13 eV deeper than measured."}, "notes": ["In such a compound of W, HSE06's gap may be too wide as well as too narrow, and the levels' depths err with it.", "The remaining notes are on the crystal's structure and ground state.", "The measured crystal that matches it was made under high pressure, and may be only metastable at normal pressure.", "In a wide-gap oxide of Ti, V, Nb, Ta, Mo or W, the gap in r²SCAN is typically 0 to 15% below the measured edge of absorption, by our tests."], "caution": "Some of these results are doubtful; see the notes after them.", "structure": {"cell": {"a": 9.666, "b": 5.585, "c": 13.778, "beta": 103.15}, "sites": [["Sr", "4e", 0, 0.2405, 0.25], ["Sr", "8f", 0.1036, 0.2517, 0.5629], ["W", "8f", 0.1988, 0.259, 0.844], ["O", "4e", 0, 0.7472, 0.25], ["O", "8f", 0.1163, 0.2061, 0.0906], ["O", "8f", 0.1202, 0.4829, 0.9124], ["O", "8f", 0.158, 0.0075, 0.4061], ["O", "8f", 0.2441, 0.4295, 0.2614]], "relaxed_in": "r²SCAN", "starting_structure": "a measured one from the Crystallography Open Database"}, "values": {"host_band_gap_eV": 4.3, "stable_charges": [3, -1], "further_charges_may_be_stable": true, "transition_levels": [{"charges": "+3/-1", "above_valence_band_eV": 2.13, "below_conduction_band_eV": 2.17}]}, "ground_state": {"method": "r²SCAN", "program": "our DFT code", "energy_above_hull_meV_per_atom": 17, "magnetic_order": "none"}, "notes_on_the_results": {"notes": ["Charges from +3 to −1 were calculated, in a supercell of 84 atoms whose images lie 9.7 Å apart. There, at one mean-value k-point, away from Γ, VASP relaxed 15 defect structures with PBEsol, and then, with r²SCAN, the best at each charge that the defect held. A relaxation stops, often at its first step in the second functional, once it is predicted to gain under 4 meV more in the first or 8 meV in the second, and that gain is counted. One that runs out of steps may have up to 50 meV left. The size correction (after Kumagai and Oba) uses a static permittivity of 20 to 72 by axis. Of three sites it is on the one that is lowest at a charge of −1, by 0.01 and 0.07 eV in PBEsol. Its other charges were started only there, and on another site its levels may differ. Of the five sites that O has, only three were calculated.", "VASP then ran HSE06 on six of the defect's structures and on the perfect cell, with the atoms held. Those are the states that were stable in r²SCAN or might become so, and the hybrid hasn't tested any other charge. The valence-band top is the perfect cell's highest level, moved by r²SCAN's step from its k-point to the true top, and the gap of 4.3 eV is HSE06's by our DFT code. These values leave out spin–orbit coupling, which narrows the ground state's gap by 0.07 eV.", "As the Fermi level rises through the gap, the defect's charge goes from +3 to −1. (+3/−1) lies 2.13 eV above the valence-band top and 2.17 eV below the conduction-band bottom. It takes more than one electron at once (negative U), and there the charge +2 lies 0.22 eV higher, +1 lies 0.41 eV higher and 0 lies 0.85 eV higher.", "Counting from the valence-band top, the study from r²SCAN's energies, in the same gap, has (+3/−1) at 2.05 eV.", "At a charge of −1, it has 1 W at 1.75 Å, where O had 1 W at 1.80 Å. At a charge of +3, it has 2 O at 1.44 Å, where O had 1 W at 1.80 Å (of which 1 W is now 2.24 Å away), and lies 1.1 Å off the site, and 4 O atoms have moved 0.6 to 0.8 Å off their sites.", "No charge more positive than +3 was calculated, though it may reach one, so a level may be missing. Only the nearest neighbours are listed, so longer bonds may be left out."]}, "run_times": {"this_property": ["Our DFT code, r²SCAN single point (28 atoms, 30 k-points): 15 s on 4 vCPUs (Intel Xeon 6975P-C).", "Our DFT code, HSE06 single point with band energies (28 atoms, 15 k-points, bands at 5 k-points): 2.0 min on 16 vCPUs (AMD EPYC).", "Our DFT code, r²SCAN single point with band energies (28 atoms, 54 k-points, bands at 4 k-points): 16 s on 4 vCPUs (AMD EPYC 9R45).", "Our DFT code, r²SCAN DFPT Γ-point phonons, permittivity and Born charges with their ground state (28 atoms, 30 k-points, further k-points of its own for the field's response): 6 s on one H100 GPU.", "Our DFT code, r²SCAN DFPT Γ-point phonons with their ground state (28 atoms, 120 k-points): 3.7 min on 16 vCPUs (Intel Xeon).", "pydefect, finite-size charge corrections, 27 runs: 2 to 4 s each on 4 vCPUs, summing to 74 s.", "Its runs, timed or not, include those on the perfect crystal, and the semilocal search for the defect's structures."]}}